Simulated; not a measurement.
{"formula": "Na2LaAcS4", "space_group": "P2/m", "property": "refractive index and optical absorption", "method": {"name": "r²SCAN+rVV10 by independent particles, moved to HSE06's gap, without excitons, local fields, phonons or spin–orbit coupling", "program": "dft", "known_error": "In our tests on 54 crystals with direct gaps over 1.2 eV, it missed the refractive index measured below the gap by 3% on average, while Abbe numbers were about a quarter too high, and absorption near the edge was often only half the measured."}, "notes": ["r²SCAN+rVV10 misplaces the f levels of La, so the transitions from or to them are unreliable.", "The onsets share the error of HSE06's gap. In our tests on 150 semiconductors to which it gave 1 to 4 eV, HSE06 missed the measured gap by 0.3 eV on average, and was up to about 1 eV too narrow in ionic ones.", "The remaining notes are on the crystal's structure and ground state.", "The gap in r²SCAN+rVV10 is typically 20 to 30% too narrow, by our tests."], "values": {"refractive_index_at_long_wavelengths": 2.2, "electronic_permittivity": 4.82, "refractive_index_at_589_nm": 2.3, "refractive_index_at_589_nm_by_polarisation": {"perpendicular to the bc plane": 2.22, "along b": 2.34, "along c": 2.34}, "birefringence_at_long_wavelengths": 0.109, "birefringence_at_589_nm": 0.127, "abbe_number": 15, "onset_of_direct_absorption_at_1_per_μm_eV": 3.79, "onset_above_band_gap_eV": 0.37, "onset_of_direct_absorption_at_10_per_μm_eV": 3.88, "direct_absorption_at_589_nm_per_μm": 0, "efficiency_of_an_ideal_solar_cell_0.5_μm_thick_by_direct_absorption_percent": 0.3}, "structure": {"cell": {"a": 7.019, "b": 4.277, "c": 7.413, "beta": 110.63}, "sites": [["Na", "1a", 0, 0, 0], ["Na", "1f", 0, 0.5, 0.5], ["La", "1e", 0.5, 0.5, 0], ["Ac", "1g", 0.5, 0, 0.5], ["S", "2m", 0.2595, 0, 0.7595], ["S", "2n", 0.2558, 0.5, 0.2449]], "relaxed_in": "r²SCAN+rVV10", "starting_structure": "a calculated one from the Alexandria database"}, "ground_state": {"method": "r²SCAN+rVV10", "program": "dft", "energy_above_hull_meV_per_atom": 7, "magnetic_order": "none"}, "notes_on_the_results": {"notes": ["Every transition is moved up by 0.51 eV, which makes the least direct gap 3.48 eV, as in HSE06. The band gap in HSE06 is 3.42 eV, and without phonons nothing is absorbed between the two.", "The transition across r²SCAN+rVV10's least direct gap, at Γ, is weak: its Kane energy 2|p|²/m is 0.01 eV, as a mean over polarisations. The first transition at that point whose mean Kane energy is 1 eV or more lies 0.35 eV higher.", "Direct absorption that is under 1 per μm, but can still matter in a thick piece, begins at the least direct gap of 3.48 eV.", "The polarisations' onsets lie close together: their spread, from where one reaches 1 per μm to where all do, is 0.03 eV.", "Up to 10 eV, the mean ε₂, smoothed by 0.1 eV, has peaks of 5.2 at 4.6 eV, 5.7 at 5.2 eV and 8.0 at 7.3 eV."]}, "run_times": {"this_property": ["HSE06 single point with band energies, 2 runs (8 atoms, 48 k-points): 11 s (bands at 1 k-point) and 42 s (bands at 7 k-points) on 16 vCPUs.", "r²SCAN+rVV10 single point with independent-particle optics, 2 runs (8 atoms, 80 k-points): 40 s (1 k-point for the optics, 41 empty bands) and 7.7 min (63 empty bands, k·p interpolation between the k-points) on 4 vCPUs (Intel Xeon).", "Together these used 48 vCPU-minutes."]}}